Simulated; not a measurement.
{"formula": "RbSmO2", "space_group": "R-3m", "property": "point defect", "of": {"defect": "N on O's site"}, "method": {"name": "HSE06 supercell at one k-point, with the atoms held where r²SCAN left them after a search in PBEsol, and corrected for its size", "program": "VASP 6.6.1, with our DFT code for the band gap and the permittivities, and pydefect 0.10.1 for the correction"}, "notes": ["Charges from +3 to −1 were calculated, in a supercell of 48 atoms whose images lie 9.9 Å apart. There, at one mean-value k-point, away from Γ, VASP relaxed 21 defect structures with PBEsol, and then, with r²SCAN, the best at each charge that the defect held. A relaxation stops, often at its first step in the second functional, once it is predicted to gain under 4 meV more in the first or 8 meV in the second, and that gain is counted. One that runs out of steps may have up to 50 meV left. The size correction (after Kumagai and Oba) uses a static permittivity of 10.3 to 19.0 by axis.", "Each charge's spin was chosen at a k-point that splits degenerate levels, and in PBEsol unless another came close there, so a higher one may be the true one. Only the nearest neighbours are listed, so longer bonds may be left out.", "The remaining notes are on the crystal's structure and ground state.", "Sm is calculated as trivalent, with its 4f electrons held in the core, so their moment and levels are left out. Its PAW file is pslibrary's, regenerated with an added f projector that was set by agreement with VASP.", "Sm's empty 4f level may really lie below the conduction band, and narrow the gap.", "The gap in r²SCAN is usually too narrow, unless a real 4f level lies inside it."], "caution": "Some of these results are doubtful; see the notes after them.", "values": {"host_band_gap_eV": 4.93, "stable_charges": [3, 2, 1, 0, -1], "transition_levels": [{"charges": "+3/+2", "above_valence_band_eV": 0.24, "below_conduction_band_eV": 4.69}, {"charges": "+2/+1", "above_valence_band_eV": 1.14, "below_conduction_band_eV": 3.79}, {"charges": "+1/0", "above_valence_band_eV": 1.49, "below_conduction_band_eV": 3.44}, {"charges": "0/-1", "above_valence_band_eV": 2.36, "below_conduction_band_eV": 2.58}]}, "structure": {"cell": {"a": 3.582, "c": 19.619}, "sites": [["Rb", "3a", 0, 0, 0], ["Sm", "3b", 0, 0, 0.5], ["O", "6c", 0, 0, 0.2267]], "relaxed_in": "r²SCAN", "starting_structure": "a measured one from the Crystallography Open Database"}, "ground_state": {"method": "r²SCAN", "program": "our DFT code", "energy_above_hull_meV_per_atom": 0, "magnetic_order_without_4f_moments": "none"}, "notes_on_the_results": {"notes": ["VASP then ran HSE06 on five of the defect's structures and on the perfect cell, with the atoms held. Those are the states that were stable in r²SCAN or might become so, and the hybrid hasn't tested any other charge. The valence-band top is the perfect cell's highest level, moved by r²SCAN's step from its k-point to the true top, and the gap of 4.9 eV is HSE06's by our DFT code. The 4f electrons of Sm are held in the core, so any band edge, level or trapping that they would bring is left out.", "As the Fermi level rises through the gap, the defect's charge goes from +3 to +2, then +1, then 0, then −1. (+3/+2) lies 0.24 eV above the valence-band top and 4.69 eV below the conduction-band bottom. (+2/+1) lies 1.14 eV above the valence-band top and 3.79 eV below the conduction-band bottom. (+1/0) lies 1.49 eV above the valence-band top and 3.44 eV below the conduction-band bottom. (0/−1) lies 2.36 eV above the valence-band top and 2.58 eV below the conduction-band bottom.", "Counting from the valence-band top, the study from r²SCAN's energies, in the same gap, has (+3/+2) at 0.35 eV; (+2/+1) at 0.67 eV; (+1/0) at 1.46 eV; (0/−1) at 2.38 eV.", "At a charge of −1, it has 3 Sm at 2.32 Å and 3 Rb at 2.95 Å, where O had 3 Sm at 2.38 Å and 3 Rb at 2.94 Å. At a charge of 0, with one unpaired electron and 78% of the atoms' spin on one N, it has 3 Sm at 2.39 to 2.50 Å and 3 Rb at 2.92 to 2.95 Å, where O had 3 Sm at 2.38 Å and 3 Rb at 2.94 Å. At a charge of +1, with two unpaired electrons and 81% of the atoms' spin on one N, it has 3 Sm at 2.56 to 2.60 Å and 3 Rb at 2.91 to 2.96 Å, where O had 3 Sm at 2.38 Å and 3 Rb at 2.94 Å. At a charge of +2, with one unpaired electron and 63% of the atoms' spin on one N, it has 1 O at 1.40 Å, 2 Sm at 2.53 Å and 3 Rb at 2.92 to 3.13 Å, where O had 3 Sm at 2.38 Å and 3 Rb at 2.94 Å (of which 1 Sm is now 2.60 Å away), and lies 0.3 Å off the site, and one O atom has moved 1.5 Å towards the defect's site. At a charge of +3, it has 1 O at 1.31 Å and 2 Sm at 2.26 Å, where O had 3 Sm at 2.38 Å and 3 Rb at 2.94 Å (of which 3 Rb are now 3.72 to 4.46 Å away and 1 Sm is now 3.10 Å away), and lies 1.7 Å off the site.", "At a charge of +3, HSE06 leaves a force of 1.9 eV/Å, net of any in the perfect cell, on an atom, so that state might gain up to some tenths of an eV by relaxing.", "That near the valence-band top, and at so high a charge, (+3/+2) may not lie in the gap at all, given the error of the correction for the cell's size.", "In the study in r²SCAN, the last hole at a charge of +3 is bound hardly more deeply, if at all, than one that traps itself in the perfect crystal, which gains 0.49 eV with its self-interaction avoided. So it may belong or pass to the host, and that charge may not be stable. HSE06 often makes so wide a gap too narrow, by a few tenths of an eV or, in the widest, by over 2 eV, so levels may lie further from one edge or both than is given, and one just inside the true gap may be missed.", "Another form of this crystal is 1 meV per atom lower, so this one may be unstable to a distortion that this supercell can't hold."], "on_the_method": {"known_error": "Only two deep acceptors' levels were checked, which were 0.06 and 0.13 eV deeper than measured."}}, "run_times": {"this_property": ["Our DFT code, r²SCAN single point (4 atoms, 196 k-points): 5 s on 4 vCPUs (Intel Xeon).", "Our DFT code, HSE06 single point with band energies (4 atoms, 81 k-points, bands at 3 k-points): 22 s on 16 vCPUs (Intel Xeon).", "Our DFT code, r²SCAN single point with band energies (4 atoms, 256 k-points, bands at 4 k-points): 4 s on 4 vCPUs (Intel Xeon).", "Our DFT code, r²SCAN DFPT Γ-point phonons, permittivity and Born charges with their ground state (4 atoms, 196 k-points, 256-point k-mesh for the field's response in a reduced basis, 672-point k-mesh for the sum of the electric susceptibility): 3.6 min on 4 vCPUs (Intel Xeon).", "pydefect, finite-size charge corrections, 27 runs: 2 to 4 s each on 4 vCPUs (Intel Xeon), summing to 58 s.", "Its runs, timed or not, include those on the perfect crystal, and the semilocal search for the defect's structures."]}}